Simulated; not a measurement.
{"title": "Diffusion of Ta through RhAl, by Rh vacancies", "series": ["Guests in RhAl, on the Rh site", "Ta in intermetallic compounds, on a host atom's site"], "method": "Plane-wave PAW DFT in our DFT code, in a neutral periodic cell of the ideal crystal, of fixed size, at 0 K, with no zero-point energy or spin–orbit coupling. The learned potential PET-OMat-S 1.0 proposed starting structures, and gives none of the values. r²SCAN relaxed them with quicker settings: a 2×2×2 k-mesh, a smearing of 0.2 eV, coarser grids, larger cores for a host's late metals, and plane waves that fade out around 390 eV. r²SCAN's energies are single points at those structures, on a 8×8×8 mesh (interpolated from a coarser one) with that cutoff at 450 eV and a search for lower electronic and magnetic states, and are extrapolated from a smearing of 0.1 eV to none. PBEsol, RPBE and optB86b-vdW gave single points on the coarse mesh, with spin only where r²SCAN has moments and with those structures stretched to each one's own lattice, and take r²SCAN's correction for the mesh. Tantalum has 13 valence electrons.", "search": "The potential found 8 forms and tried 40 paths between them. r²SCAN then made 11 relaxations, screened the saddles that could matter by single points, and made 7 climbing-image elastic bands, from bent starts. No saddle's vibrations were calculated. The search allows one vacancy, within 5.4 Å of the guest, and at most one host atom on a wrong site, so it leaves out clusters of vacancies. This is diffusion through the perfect lattice, while in a real film grain boundaries are often much faster.", "definitions": "The migration barrier is the highest saddle of the lowest path found on which the guest can travel without end, over the defect's lowest form. The pair has to travel as a whole, so the vacancy must also get round the guest, or leave it and come back. A binding energy is positive where the two attract. The activation energies are the highest saddle over the lone guest on its site, with and without the cost of making the vacancy, and hold at low temperature while few guests are paired. But where a vacancy costs less than the binding energy, most guests on these sites are paired in equilibrium, so the one with equilibrium vacancies counts from the pair, and equals the migration barrier. Clusters aren't allowed for. A guest that prefers another sort of site has to pay that difference too. A removed host atom goes to a reservoir at either of two limits. Each is where the host meets that pure element (face-centred cubic Rh; face-centred cubic Al) or, if that comes first, where the other element's vacancies cost nothing. Each method has its own limits, which are named as in r²SCAN. These are outer bounds, which ignore antisites, the host's other compounds and any that the guest would form. A relaxation volume is by how much the defect would swell a free crystal, and directions are on the conventional cell's three axes.", "known_errors": "Against measurements, the main method's activation energies with equilibrium vacancies, taken at a pure element's chemical potential or midway between the two and not at these records' narrower limits, were 51% off on average (2.25 eV, and at worst 101% too high, for Mo in MoSi₂) for 10 cases in TiC, ZrC, NbC, NiAl, MoSi₂, TiSi₂, CoSi₂ and TiN, and 9 were too high. That misses our mark for the values. The other functionals erred alike. The cell's size and the search's limits explain a part. The rest, which wasn't tested, is probably that real samples are off stoichiometry, and diffuse by clusters of defects or along boundaries. So diffusion in a real film may be many decades faster. The barrier wasn't checked apart from the other terms. In tests, a final mesh 1.6 times as dense moved 9 barriers by 0.01 eV on average (0.4% of their size, and 0.03 eV at most), and 21 vacancies' formation energies by 0.03 eV on average (1.4% of their size, and 0.13 eV at most). Cells of twice the size moved 14 barriers by 0.09 eV on average (3.0% of their size, and 0.39 eV at most), and 12 vacancies' formation energies by 0.07 eV on average (2.3% of their size, and 0.29 eV at most). VASP in our DFT code's place moved 7 barriers by 0.01 eV on average (0.3% of their size, and 0.02 eV at most), and 4 vacancies' formation energies by 0.01 eV on average (0.3% of their size, and 0.02 eV at most). The search can miss a lower path or form. Of 53 routes that a test searched again, twice as hard and with other potentials, 4 ended with a saddle or a resting form over 0.1 eV lower, and 2 with one that much higher, by up to 23% of the barrier. Binding energies are less sure in proportion. The denser mesh moved 7 of them by 0.03 eV on average (9% of their size, and 0.06 eV at most), and the larger cells moved 10 by 0.04 eV (10%, and 0.14 eV at most).", "doubts": ["Some of these results are doubtful; see the notes after them."], "host": {"name": "RhAl", "structure": "CsCl type", "space_group": "Pm-3m (221)", "r²SCAN lattice constants, Å": [2.979, 2.979, 2.979], "r²SCAN bulk modulus, GPa": 213, "supercell": "108 sites, at least 12.64 Å from their images", "formation energy, eV per atom": {"r²SCAN": -1.16, "PBEsol": -1.09, "RPBE": -1.06, "optB86b-vdW": -1.07}, "r²SCAN mean Bader charges, e": {"Rh": -2.15, "Al": 2.15}, "r²SCAN chemical potentials, in eV from the pure elements'": {"Rh-rich (where Al vacancies cost nothing)": {"Rh": -0.2, "Al": -2.13}, "Al-rich (where Rh vacancies cost nothing)": {"Rh": -1.98, "Al": -0.34}}}, "values": {"migration barrier, eV": {"r²SCAN": 3.69, "PBEsol": 3.61, "RPBE": 3.24, "optB86b-vdW": 3.4}, "vacancy's formation energy, eV": {"against pure Rh": {"r²SCAN": 1.98, "PBEsol": 1.94, "RPBE": 1.82, "optB86b-vdW": 1.85}, "Rh-rich (where Al vacancies cost nothing)": {"r²SCAN": 1.78, "PBEsol": 1.94, "RPBE": 1.59, "optB86b-vdW": 1.73}, "Al-rich (where Rh vacancies cost nothing)": {"r²SCAN": 0.0, "PBEsol": 0.0, "RPBE": 0.0, "optB86b-vdW": 0.0}}, "activation energy with equilibrium vacancies, eV": {"Rh-rich (where Al vacancies cost nothing)": {"r²SCAN": 5.31, "PBEsol": 5.39, "RPBE": 4.7, "optB86b-vdW": 5.0}, "Al-rich (where Rh vacancies cost nothing)": {"r²SCAN": 3.69, "PBEsol": 3.61, "RPBE": 3.24, "optB86b-vdW": 3.4}}, "binding energy of the lowest pair, eV": {"r²SCAN": 0.16, "PBEsol": 0.15, "RPBE": 0.13, "optB86b-vdW": 0.13}, "activation energy at a fixed concentration of vacancies, eV": {"r²SCAN": 3.53, "PBEsol": 3.46, "RPBE": 3.11, "optB86b-vdW": 3.27}, "r²SCAN binding energy of a pair 5.16 Å apart, partly with the quicker settings, eV": 0.05, "the path's highest hop that moves the guest": {"in which": "an atom of Al moves 2.52 Å and the guest moves 2.46 Å", "its top over the lowest pair, eV": {"r²SCAN": 3.0, "PBEsol": 2.85, "RPBE": 2.7, "optB86b-vdW": 2.88}}, "directions": "That barrier is for travel in all three dimensions.", "agreement": "r²SCAN, PBEsol, RPBE and optB86b-vdW put the migration barrier from 3.24 to 3.69 eV, a spread of 12% of r²SCAN's value."}, "rates": {"about": "Each is log₁₀ of a rate in s⁻¹, as ν exp(−E/kT) with that functional's energy. ν is 4.3 THz, the frequency in a sine-shaped well of the limiting hop's r²SCAN height, length and mass. That leaves out the entropy and the number of equivalent hops, which can add two or more decades, and an error of 0.1 eV is 0.75 decades at 400 °C.", "one pair's passages over the highest saddle": {"100 °C": {"r²SCAN": -37.2, "PBEsol": -36.1, "RPBE": -31.2, "optB86b-vdW": -33.3}, "400 °C": {"r²SCAN": -15.0, "PBEsol": -14.4, "RPBE": -11.7, "optB86b-vdW": -12.8}, "800 °C": {"r²SCAN": -4.7, "PBEsol": -4.3, "RPBE": -2.6, "optB86b-vdW": -3.3}}}, "the lowest form, in r²SCAN": {"form": "The guest is on a site of Rh, 0.05 Å from its centre. Empty site: Rh (4.2 Å from the guest).", "guest's nearest atoms' distances, Å": {"Al": [2.66, 2.66, 2.66, 2.66, 2.66, 2.66, 2.68, 2.68], "Rh": [2.97, 2.97, 2.98, 2.98, 3.02, 3.03]}, "guest's Bader charge, e": -0.62, "guest's Bader volume, Å³": 19.8, "guest's moment, μB": 1.08, "relaxation volume, Å³": 3.2, "guest's moment in the other methods, μB": {"PBEsol": 0.0, "RPBE": 0.0, "optB86b-vdW": 0.0}, "atoms around the guest (x y z from it, Å)": "Al 1.50 1.53 -1.57; Al -1.57 1.54 1.50; Al 1.50 -1.54 -1.57; Al -1.57 -1.54 1.50; Al 1.58 -1.46 1.57; Al 1.58 1.46 1.58; Al -1.56 1.52 -1.56; Al -1.56 -1.52 -1.56; Rh 2.97 0.00 -0.07; Rh -0.07 0.00 2.97; Rh -0.03 2.98 -0.03; Rh -0.03 -2.98 -0.03; Rh -3.02 0.00 -0.04; Rh -0.04 0.00 -3.03"}, "the highest saddle, in r²SCAN": {"on a hop in which": "an atom of Rh moves 3.05 Å", "that atom's nearest atoms' distances, Å": {"Al": [2.29, 2.32, 2.33, 2.33]}, "guest's nearest atoms' distances, Å": {"Al": [2.57, 2.62, 2.65, 2.65, 2.66, 2.68, 2.68, 2.68], "Rh": [2.93, 2.97, 2.97, 3.03, 3.03, 3.09]}, "guest's Bader charge, e": -0.88, "guest's Bader volume, Å³": 20.5, "guest's moment, μB": 0.97, "relaxation volume, Å³": 9.7, "atoms around the guest (x y z from it, Å)": "Al 1.42 1.60 1.42; Al -1.51 -1.52 -1.51; Al -1.52 -1.48 1.58; Al 1.58 -1.48 -1.52; Al -1.49 1.61 -1.50; Al 1.55 1.59 -1.50; Al -1.50 1.59 1.54; Al 1.63 -1.37 1.63; Rh 0.03 -2.93 0.03; Rh -2.97 0.06 0.03; Rh 0.03 0.06 -2.97; Rh 3.03 0.06 0.02; Rh 0.01 0.06 3.03; Rh 0.01 3.09 0.01"}, "path": {"about": "Energies here are r²SCAN's with the quicker settings, over form A, which is the lowest with the final ones. These hops can be repeated without end, and each round advances the guest by 2.11 Å along [0 1 -1] on average.", "forms": {"A": {"energy, eV": 0.0, "form": "The guest is on a site of Rh, 0.05 Å from its centre. Empty site: Rh (4.2 Å from the guest)."}, "B": {"energy, eV": 0.1, "form": "The guest is on a site of Rh, 0.06 Å from its centre. Empty site: Rh (5.1 Å from the guest)."}, "C": {"energy, eV": 0.95, "form": "The guest is on a site of Al, 0.08 Å from its centre. Empty or shared site: Rh (2.5 Å from the guest). An atom of Al (2.7 Å from the guest) stands on a site of Rh."}}, "hops": [{"from": "A", "to": "B", "in which": "an atom of Rh moves 3.05 Å", "top, eV": 3.63}, {"from": "B", "to": "A", "in which": "an atom of Rh moves 3.05 Å", "top, eV": 3.63}, {"from": "A", "to": "C", "in which": "an atom of Al moves 2.52 Å and the guest moves 2.46 Å", "top, eV": 2.98}, {"from": "C", "to": "C", "in which": "an atom of Al moves 2.46 Å and an atom of Al moves 2.46 Å", "top, eV": 2.5}, {"from": "C", "to": "A", "in which": "an atom of Al moves 2.52 Å and the guest moves 2.46 Å", "top, eV": 2.98}]}, "notes_on_the_results": {"doubts": ["A host atom's hop limits the path, and atoms can take wrong sites well under its top. Cycles with two host atoms on wrong sites weren't tried, so the barrier is an upper bound."]}, "run_times": ["r²SCAN relaxation of the perfect supercell, in our DFT code (108 atoms): 87 s on 16 vCPUs (AMD EPYC).", "r²SCAN single points at the full cutoff, on the fine mesh with a search for lower electronic states, and on the coarse mesh, in our DFT code, 7 runs (107 to 108 atoms): 33 to 45 s each on one H100.", "single points in PBEsol, RPBE, optB86b-vdW, in our DFT code, 4 runs (107 to 108 atoms): 11 to 81 s each on one H100.", "relaxations of a reference crystal or molecule in each functional, in our DFT code, 8 runs (1 to 2 atoms): 5 to 16 s each on 8 vCPUs (AMD EPYC).", "a search for forms and paths with the learned potential PET-OMat-S 1.0, which only proposes structures (107 atoms): 370 s on 8 vCPUs (AMD EPYC).", "a stretch of the search for the lowest path, which is many r²SCAN relaxations and elastic bands, in our DFT code (107 atoms): 266 s on one H100.", "a search for single sites' forms with the learned potential PET-OMat-S 1.0, which only proposes structures, 2 runs (107 to 108 atoms): 65 to 233 s each on 4 vCPUs (AMD EPYC).", "r²SCAN relaxations of one site, in our DFT code, 2 runs (107 to 108 atoms): 32 to 203 s each on 8 vCPUs (AMD EPYC, AMD EPYC 9755)."]}